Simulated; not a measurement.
{"formula": "La3Al2Ge2", "space_group": "C2/m", "property": "relaxed structure and formation energy", "method": {"name": "r²SCAN", "program": "dft", "known_error": "On alloys and other crystals with few anions or none in our tests, it missed measured formation enthalpies by 0.05 eV per atom and volumes by 1.5% on average. Its competing phases and elements may have used any of our builds. Put on one zero, their energies agreed within 0.13 meV per atom in nine of ten, but about one magnetic run in fifty ended in another state."}, "notes": ["A learned potential took the relaxation's first steps, and DFT finished it. No distortion of lower symmetry was looked for, except any that an order of spins or orbitals brings, so the crystal may be unstable against one.", "The hull is built from a list of measured and predicted phases of these elements, in the same method. Most of those were relaxed by a learned potential and then loosely by DFT, which in a few left the potential's cell as it was.", "The states at the Fermi level are averaged over about 0.1 eV.", "A label such as La1 counts that element's sites, in the structure's order.", "The formation energy is relative to double hcp La, fcc Al and diamond Ge."], "structure": {"cell": {"a": 11.385, "b": 4.415, "c": 8.394, "beta": 117.83}, "sites": [["La", "2a", 0, 0, 0], ["La", "4i", 0.1594, 0, 0.6184], ["Al", "4i", 0.3098, 0, 0.07], ["Ge", "4i", 0.4552, 0, 0.6917]], "relaxed_in": "r²SCAN", "before_relaxation": {"source": "a calculated one from the Alexandria database", "space_group": "C2/m", "cell": {"a": 11.32, "b": 4.444, "c": 8.217, "beta": 116.27}, "sites": [["La", "2a", 0, 0, 0], ["La", "4i", 0.1618, 0, 0.619], ["Al", "4i", 0.3094, 0, 0.0684], ["Ge", "4i", 0.4572, 0, 0.6893]]}}, "values": {"formation_energy_eV_per_atom": -0.758, "energy_above_hull_meV_per_atom": 50, "cohesive_energy_eV_per_atom": 4.58, "band_gap_eV": 0.0, "states_at_fermi_level_per_eV_per_atom": 0.51, "unenhanced_sommerfeld_coefficient_mJ_per_K2_per_mol_of_atoms": 1.2, "density_g_per_cm3": 5.48, "volume_Å3_per_atom": 26.65, "magnetic_order": "none", "dimensions_of_bonding": 3, "is_polar": false, "nearest_neighbours_Å": {"Al–Ge": 2.48, "La–Ge": 3.13}, "neighbours": {"La1": "4 Ge at 3.26 Å and 6 Al (2 at 3.29 and 4 at 3.33 Å)", "La2": "5 Ge (1 at 3.13, 2 at 3.19 and 2 at 3.46 Å), 1 La at 3.22 Å and 3 Al (2 at 3.31 and 1 at 3.35 Å)", "Al": "1 Ge at 2.48 Å, 2 Al at 2.57 Å and 6 La at 3.29 to 3.35 Å", "Ge": "1 Al at 2.48 Å and 7 La at 3.13 to 3.46 Å"}, "shortest_distances_of_other_pairs_Å": {"Ge–Ge": 3.8}, "lowest_mixture_of_other_formulas": [{"formula": "La2Al2Ge", "space_group": "Cmcm", "share_of_atoms": 0.536, "formation_energy_eV_per_atom": -0.726, "structure_is_from": "the Materials Project"}, {"formula": "La4Ge3", "space_group": "I-43d", "share_of_atoms": 0.25, "formation_energy_eV_per_atom": -0.974, "structure_is_by_analogy": true}, {"formula": "LaAlGe", "space_group": "I4_1md", "share_of_atoms": 0.214, "formation_energy_eV_per_atom": -0.803, "structure_is_from": "the Materials Project"}], "energy_above_that_mixture_meV_per_atom": 46}, "notes_on_the_results": {"notes": ["The crystal lies 50 meV per atom above another structure of this formula, one from our own calculations in space group Immm. That structure has a formation energy of −0.808 eV per atom and 26.2 Å³ per atom, and is listed with 7 atoms in its primitive cell. On its own mesh of k-points, that structure's gap is zero in r²SCAN.", "The relaxed crystal is itself among the listed phases, one from Alexandria.", "No lower state came from starting with parallel or opposed spins."]}, "run_times": {"relaxation_and_ground_state": ["The learned potential PET-MAD, first guess at the structure, which DFT may not use (7 atoms): 11 s on 4 vCPUs (AMD EPYC).", "r²SCAN single point, 10 runs (7 atoms): from 12 s (192 k-points, light settings) to 54 s (192 k-points, spin-polarised, light settings) on 4 vCPUs (Intel Xeon), summing to 4.2 min.", "r²SCAN single point, 5 runs: from 11 s (7 atoms, 480 k-points) to 17 s (14 atoms, 108 k-points, spin-polarised, light settings) on 16 vCPUs (Intel Xeon), summing to 68 s.", "r²SCAN relaxation (7 atoms, 240 k-points, 6 steps): 11 s on 16 vCPUs (Intel Xeon).", "r²SCAN single point with band energies (7 atoms, 240 k-points, bands at 347 k-points): 21 s on 16 vCPUs (Intel Xeon).", "Together these used 44 vCPU-minutes."]}}